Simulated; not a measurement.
{"formula": "Mn6OF11", "space_group": "C2", "property": "magnetic ordering temperature, exchange couplings and magnons", "method": {"name": "r²SCAN+U (U = 1.7 eV on Mn) fit to collinear orders' energies, with a classical Monte Carlo", "program": "The DFT code and UppASD 6.0.2", "known_error": "On oxides and fluorides with a U it was mostly too low, and came within a quarter of the measured ordering temperature for 7 of 9 in our first test but only 1 of 11 in a second, where it gave 0.1 to 2 times the measured one, and it was far too high for a ferromagnetic iodide."}, "notes": ["These values belong to the calculated collinear order, which may well not be the real one, and another order would have others.", "The couplings are from the energies of collinear orders, with the relaxed crystal held. 24 runs were made, in cells of up to 36 atoms. The k-meshes have 36 to 72 points.", "The Curie–Weiss temperature is much rougher than an ordering temperature, and can have the wrong sign where couplings compete.", "A coupling's neighbours are the number of such pairs that an atom of its first site has, on average.", "With a U the couplings and magnons may still be too strong. Classical spins order too low, which can hide that in the temperature.", "An element's sites are numbered as they come in the structure.", "The remaining notes are on the crystal's structure and ground state.", "In our tests on five chlorides and bromides, the gap in r²SCAN with a U was up to 1.5 eV too narrow. We have tested no fluoride, whose gap may be several eV too narrow.", "r²SCAN+U can choose the wrong magnetic order, or give one to a crystal that really has none."], "caution": "Some of these results are doubtful; see the notes after them.", "values": {"curie_temperature_K": null, "mean_field_temperature_K": null, "curie_weiss_temperature_K": 75, "model_keeps_the_order": null, "magnon_bandwidth_meV": null, "mean_spins_with_what_they_induce_μB": {"Mn1": 4.0, "Mn2": 5.0, "Mn3": 5.0, "Mn4": 5.0}, "chief_couplings": [{"pair": "Mn3–Mn3", "distance_Å": 3.11, "neighbours": 1, "spins": "parallel", "J_meV": -18.6}, {"pair": "Mn1–Mn4", "distance_Å": 3.29, "neighbours": 2, "spins": "opposed", "J_meV": 5.7}, {"pair": "Mn2–Mn3", "distance_Å": 3.39, "neighbours": 2, "spins": "parallel", "J_meV": -1.6}, {"pair": "Mn1–Mn3", "distance_Å": 3.49, "neighbours": 2, "spins": "parallel", "J_meV": 53.9}, {"pair": "Mn1–Mn3", "distance_Å": 3.93, "neighbours": 2, "spins": "parallel", "J_meV": 8.0}, {"pair": "Mn2–Mn4", "distance_Å": 3.73, "neighbours": 2, "spins": "opposed", "J_meV": -4.0}, {"pair": "Mn2–Mn4", "distance_Å": 3.81, "neighbours": 2, "spins": "opposed", "J_meV": -2.2}, {"pair": "Mn3–Mn4", "distance_Å": 3.75, "neighbours": 1, "spins": "opposed", "J_meV": -3.7}, {"pair": "Mn3–Mn4", "distance_Å": 3.78, "neighbours": 1, "spins": "opposed", "J_meV": -3.5}, {"pair": "Mn3–Mn4", "distance_Å": 3.82, "neighbours": 1, "spins": "opposed", "J_meV": -2.4}]}, "structure": {"cell": {"a": 9.533, "b": 6.738, "c": 7.644, "beta": 110.8}, "sites": [["Mn", "2a", 0, 0, 0], ["Mn", "2b", 0, 0.0251, 0.5], ["Mn", "4c", 0.1572, 0.536, 0.1573], ["Mn", "4c", 0.1682, 0.5298, 0.6674], ["O", "2a", 0, 0.7265, 0], ["F", "2a", 0, 0.3025, 0], ["F", "4c", 0.064, 0.5276, 0.3694], ["F", "4c", 0.0958, 0.0207, 0.2896], ["F", "4c", 0.1675, 0.2225, 0.6632], ["F", "4c", 0.1758, 0.8369, 0.6694], ["F", "4c", 0.226, 0.0179, 0.0326]], "relaxed_in": "r²SCAN+U (U = 1.7 eV on Mn)", "starting_structure": "a calculated one from the Alexandria database"}, "ground_state": {"method": "r²SCAN+U", "program": "dft", "energy_above_hull_meV_per_atom": 27, "magnetic_order": "ferrimagnetic"}, "notes_on_the_results": {"notes": ["They are fitted to E = −Σ J e·e over pairs of unit vectors, so a positive J favours parallel spins. There are 16 couplings, out to 3.9 Å, which take in those of longer bonds. Of the couplings, 6 are too small to tell from none, and taken as none. The fit misses the energies by 1.00 meV per spin, where those energies span 53 meV per spin. With only 8 of the couplings it misses by 2.8, so the others may be standing in for something else, and the results are rough.", "All of one atom's couplings add up to: Mn1 +113, Mn2 +9.25, Mn3 +51.3, Mn4 +10.2 meV. In such a sum each counts as positive where it favours this order. In the model, parallel spins lie 6.8 meV per spin above this order, with the structure held.", "Cooled in UppASD, the model ends in a spiral or canted state, 0.29 meV per spin below this order. That gain is 1.4% of the cooled state's energy. In that state the Mn1–Mn4 pairs at 3.29 Å that are opposed in this order have a mean cosine of −0.38, and the Mn3–Mn4 pairs at 3.75 Å that are opposed in this order have a mean cosine of −0.48. The gain is under twice what the fit misses its own energies by, so it doesn't show which state is really lower.", "In a classical Monte Carlo (UppASD) the cooled state orders at 29 K, against 306 K in mean field. Since that state isn't the collinear order that was calculated, neither of its temperatures is given as a value. Many other orders have almost the same energy, and the order in which the simulated sample began may only be frozen in, so the Monte Carlo's figure is an upper bound. In a ferrimagnet the Curie–Weiss temperature describes only the susceptibility far above the transition, and says little about the transition itself.", "With the same couplings, quantum spins that all had one S would have mean-field and Curie–Weiss temperatures (S + 1)/S times as large as these classical ones. But the model's moments differ in size, and if the real spins do too, no such factor holds.", "The remaining notes are on the crystal's structure and ground state.", "Another structure of this formula, one from the Materials Project in space group P-1, lies 16 meV per atom below the crystal."]}, "run_times": {"this_property": ["r²SCAN+U single point, 24 runs (spin-polarised): from 14 s (18 atoms, 72 k-points) to 71 s (36 atoms, 48 k-points) on 16 vCPUs (AMD EPYC), summing to 13 min.", "UppASD, classical Heisenberg Monte Carlo temperature scan with the model's ground state (6 spins and 19 couplings per cell, supercells of some thousands of spins): 29 s on 16 vCPUs (AMD EPYC).", "Together these used 3.6 vCPU-hours."]}}